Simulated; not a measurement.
{"material": "amorphous Al₀.₅Pr₀.₅O₁.₂₉N₀.₁₄ on 4H-SiC", "family": "amorphous insulators on GaN and silicon carbide", "design": {"channel": "4H-SiC", "host": "Al", "guest": "Pr", "share": 0.5, "nitrogen": 0.1}, "what": "one periodic stack of amorphous Al₀.₅Pr₀.₅O₁.₂₉N₀.₁₄ and 4H-SiC(0001), with two interfaces", "formula": "Al21Pr21C120H24N8O63Si120", "method": "Quenched from the melt with the learned potential PET-MAD, and partly relaxed in r²SCAN (our DFT code) with the channel's inner planes held. The barriers use this stack's line-up, HSE06 edges for the channel, and dielectric-dependent PBE0 edges for the vibrating glass. The channel is two mirrored halves, whose backs are capped with hydrogen and face each other across a gap.", "check_against_measurements": {"summary": "Barriers for holes were compared with 18 photoemission values from three groups, mostly of simple oxides on GaN. A change of insulator within one group's values was 0.63 eV off, against 1.03 eV for predicting no change, but among the metal oxides alone it was hardly better than predicting no change. Barriers for electrons failed the same check (1.6 eV off, no better than no change), and oxynitrides, the interface's own dipole and the other properties are unchecked.", "properties": {"barrier for holes": {"bar": "missed, with an error in a change of 0.63 eV, where 0.5 was allowed and predicting no change gives 1.03", "least_change_taken_as_resolved": "0.65 eV"}}, "failed": {"barrier for electrons": "an error in a change of 1.63 eV, against a bar of 0.50 and 1.60 for predicting no change"}}, "known_limit": "Against 12 measured cases on GaN and SiC, ten of this method's conduction edges were within about 0.8 eV, as often high as low. MgO's was about 3 eV too low, and that of an oxide of Al and Ti 1.5 eV too high. So a change in the barrier for electrons between insulators was no better than predicting none. Where our DFT code holds a lanthanide's 4f shell in the core, it uses pslibrary's PAW files with an added f projector. That projector was set by agreement with VASP, so a repeat in VASP isn't wholly independent.", "caveats": ["The learned potential treated Pr as La. DFT has Pr with its 4f shell in the core, so the edges leave out any 4f levels.", "By our own rule, a cell is partly crystallised if its cations' strongest Bragg peak is over half a perfect crystal's. Glassy ones have 0.15 to 0.4 of it, and some lie between.", "The hybrid's gaps of these glasses can miss those of real films by about 2 eV either way. Silica's is 9.9 eV against a measured 8.9 (Afanas'ev and Stesmans, 2000), and MgO's barriers on GaN are 2.3 eV for holes and 0.1 for electrons, against a measured 1.2 and 2.8 (Supardan and colleagues, 2019)."], "against_photoemission": "This very pair wasn't compared. In the check's Al₂O₃ on 4H-SiC, the insulator's conduction edge over the channel's valence edge is 0.82 eV below one group's measured value, and the barrier for holes is 0.71 eV above one group's measured value. In the check's Al₂Hf₂O₇ on 4H-SiC, the insulator's conduction edge over the channel's valence edge is 0.24 eV below one group's measured value, and the barrier for holes is 1.01 eV above one group's measured value. Nitrogen moves the valence edge, and this design may miss by another amount.", "quench_ps": 13.8, "partly_crystallised": false, "strongest_bragg_peak_of_the_cations": 0.215, "barriers_ev": {"electrons": 0.403, "holes": 1.601}, "r2scan_gap_at_one_k_point_ev": 0.918, "largest_force_left_ev_angstrom": 0.098, "structure_from_learned_potential": {"lattice_angstrom": [[9.228, 5.328, 0.0], [-9.228, 5.328, 0.0], [0.0, 0.0, 46.169]], "sites_fractional": [["Si", 0.0022, 0.5067, 0.593], ["Si", 0.1704, 0.8394, 0.5943], ["Si", 0.0039, 0.0025, 0.5965], ["Si", 0.1694, 0.3397, 0.5928], ["Si", 0.3371, 0.672, 0.5931], ["Si", 0.3372, 0.1732, 0.5889], ["Si", 0.5023, 0.5051, 0.5948], ["Si", 0.6709, 0.8373, 0.5942], ["Si", 0.506, 0.005, 0.5937], ["Si", 0.666, 0.3353, 0.5933], ["Si", 0.8349, 0.6673, 0.595], ["Si", 0.8358, 0.1704, 0.5954], ["C", 0.1701, 0.6726, 0.58], ["C", 0.3374, 0.0042, 0.5798], ["C", 0.167, 0.1699, 0.5803], ["C", 0.3361, 0.5043, 0.5799], ["C", 0.5034, 0.8371, 0.5794], ["C", 0.5023, 0.3404, 0.5788], ["C", 0.6695, 0.6697, 0.5806], ["C", 0.8383, 0.0043, 0.5814], ["C", 0.6704, 0.1695, 0.5796], ["C", 0.8343, 0.5026, 0.5797], ["C", 0.002, 0.8363, 0.5809], ["C", 0.0013, 0.3369, 0.5799], ["Si", 0.1671, 0.6678, 0.5392], ["Si", 0.3341, 0.0005, 0.5387], ["Si", 0.1661, 0.1667, 0.5389], ["Si", 0.3341, 0.501, 0.5391], ["Si", 0.5009, 0.8341, 0.5391], ["Si", 0.5005, 0.3348, 0.5384], ["Si", 0.6672, 0.6672, 0.5396], ["Si", 0.8342, 0.0007, 0.54], ["Si", 0.6678, 0.1669, 0.5392], ["Si", 0.8335, 0.5004, 0.5392], ["Si", 0.9997, 0.8336, 0.5398], ["Si", 0.9994, 0.3336, 0.5392], ["C", 0.1667, 0.5, 0.5255], ["C", 0.3333, 0.8333, 0.5255], ["C", 0.1667, 1.0, 0.5255], ["C", 0.3333, 0.3333, 0.5255], ["C", 0.5, 0.6667, 0.5255], ["C", 0.5, 0.1667, 0.5255], ["C", 0.6667, 0.5, 0.5255], ["C", 0.8333, 0.8333, 0.5255], ["C", 0.6667, 1.0, 0.5255], ["C", 0.8333, 0.3333, 0.5255], ["C", 0.0, 0.6667, 0.5255], ["C", 0.0, 0.1667, 0.5255], ["Si", 0.1667, 0.5, 0.4845], ["Si", 0.3333, 0.8333, 0.4845], ["Si", 0.1667, 1.0, 0.4845], ["Si", 0.3333, 0.3333, 0.4845], ["Si", 0.5, 0.6667, 0.4845], ["Si", 0.5, 0.1667, 0.4845], ["Si", 0.6667, 0.5, 0.4845], ["Si", 0.8333, 0.8333, 0.4845], ["Si", 0.6667, 1.0, 0.4845], ["Si", 0.8333, 0.3333, 0.4845], ["Si", 0.0, 0.6667, 0.4845], ["Si", 0.0, 0.1667, 0.4845], ["C", 0.1667, 0.6667, 0.4708], ["C", 0.3333, 0.0, 0.4708], ["C", 0.1667, 0.1667, 0.4708], ["C", 0.3333, 0.5, 0.4708], ["C", 0.5, 0.8333, 0.4708], ["C", 0.5, 0.3333, 0.4708], ["C", 0.6667, 0.6667, 0.4708], ["C", 0.8333, 0.0, 0.4708], ["C", 0.6667, 0.1667, 0.4708], ["C", 0.8333, 0.5, 0.4708], ["C", 0.0, 0.8333, 0.4708], ["C", 0.0, 0.3333, 0.4708], ["Si", 0.1667, 0.6667, 0.4299], ["Si", 0.3333, 0.0, 0.4299], ["Si", 0.1667, 0.1667, 0.4299], ["Si", 0.3333, 0.5, 0.4299], ["Si", 0.5, 0.8333, 0.4299], ["Si", 0.5, 0.3333, 0.4299], ["Si", 0.6667, 0.6667, 0.4299], ["Si", 0.8333, 0.0, 0.4299], ["Si", 0.6667, 0.1667, 0.4299], ["Si", 0.8333, 0.5, 0.4299], ["Si", 0.0, 0.8333, 0.4299], ["Si", 0.0, 0.3333, 0.4299], ["C", 1.0, 0.5, 0.4164], ["C", 0.1667, 0.8333, 0.4164], ["C", 0.0, 0.0, 0.4164], ["C", 0.1667, 0.3333, 0.4164], ["C", 0.3333, 0.6667, 0.4164], ["C", 0.3333, 0.1667, 0.4164], ["C", 0.5, 0.5, 0.4164], ["C", 0.6667, 0.8333, 0.4164], ["C", 0.5, 1.0, 0.4164], ["C", 0.6667, 0.3333, 0.4164], ["C", 0.8333, 0.6667, 0.4164], ["C", 0.8333, 0.1667, 0.4164], ["Si", 1.0, 0.5, 0.3754], ["Si", 0.1667, 0.8333, 0.3754], ["Si", 0.0, 0.0, 0.3754], ["Si", 0.1667, 0.3333, 0.3754], ["Si", 0.3333, 0.6667, 0.3754], ["Si", 0.3333, 0.1667, 0.3754], ["Si", 0.5, 0.5, 0.3754], ["Si", 0.6667, 0.8333, 0.3754], ["Si", 0.5, 1.0, 0.3754], ["Si", 0.6667, 0.3333, 0.3754], ["Si", 0.8333, 0.6667, 0.3754], ["Si", 0.8333, 0.1667, 0.3754], ["C", 0.1667, 0.6667, 0.3618], ["C", 0.3333, 0.0, 0.3618], ["C", 0.1667, 0.1667, 0.3618], ["C", 0.3333, 0.5, 0.3618], ["C", 0.5, 0.8333, 0.3618], ["C", 0.5, 0.3333, 0.3618], ["C", 0.6667, 0.6667, 0.3618], ["C", 0.8333, 0.0, 0.3618], ["C", 0.6667, 0.1667, 0.3618], ["C", 0.8333, 0.5, 0.3618], ["C", 0.0, 0.8333, 0.3618], ["C", 0.0, 0.3333, 0.3618], ["H", 0.1667, 0.6667, 0.3386], ["H", 0.3333, 0.0, 0.3386], ["H", 0.1667, 0.1667, 0.3386], ["H", 0.3333, 0.5, 0.3386], ["H", 0.5, 0.8333, 0.3386], ["H", 0.5, 0.3333, 0.3386], ["H", 0.6667, 0.6667, 0.3386], ["H", 0.8333, 0.0, 0.3386], ["H", 0.6667, 0.1667, 0.3386], ["H", 0.8333, 0.5, 0.3386], ["H", 0.0, 0.8333, 0.3386], ["H", 0.0, 0.3333, 0.3386], ["Si", 0.9935, 0.4966, 0.9977], ["Si", 0.1681, 0.8346, 0.9988], ["Si", 0.9967, 0.9966, 0.9986], ["Si", 0.1622, 0.3318, 0.0008], ["Si", 0.3266, 0.6634, 0.0009], ["Si", 0.3306, 0.1644, 0.9993], ["Si", 0.4951, 0.4977, 0.0011], ["Si", 0.6612, 0.8294, 0.0002], ["Si", 0.5011, 0.9976, 0.0001], ["Si", 0.6613, 0.327, 0.998], ["Si", 0.8246, 0.658, 0.9999], ["Si", 0.8311, 0.1609, 0.9996], ["C", 0.1613, 0.6648, 0.0125], ["C", 0.3333, 0.0002, 0.0131], ["C", 0.1631, 0.1631, 0.013], ["C", 0.3293, 0.4976, 0.0141], ["C", 0.496, 0.8293, 0.014], ["C", 0.4966, 0.3309, 0.0124], ["C", 0.6622, 0.6638, 0.0139], ["C", 0.8306, 0.9937, 0.0129], ["C", 0.6651, 0.1644, 0.0136], ["C", 0.8275, 0.4946, 0.0131], ["C", 0.9964, 0.8294, 0.0117], ["C", 0.9973, 0.3322, 0.0134], ["Si", 0.1653, 0.6662, 0.054], ["Si", 0.3335, 0.0003, 0.0543], ["Si", 0.1657, 0.1657, 0.0544], ["Si", 0.3326, 0.4997, 0.0549], ["Si", 0.4995, 0.8329, 0.0548], ["Si", 0.4997, 0.3327, 0.0542], ["Si", 0.6661, 0.6663, 0.0548], ["Si", 0.833, 0.9989, 0.0543], ["Si", 0.6667, 0.1669, 0.0542], ["Si", 0.8324, 0.4985, 0.054], ["Si", 0.9994, 0.8327, 0.0538], ["Si", 0.9993, 0.3336, 0.0542], ["C", 0.1667, 0.5, 0.0681], ["C", 0.3333, 0.8333, 0.0681], ["C", 0.1667, 1.0, 0.0681], ["C", 0.3333, 0.3333, 0.0681], ["C", 0.5, 0.6667, 0.0681], ["C", 0.5, 0.1667, 0.0681], ["C", 0.6667, 0.5, 0.0681], ["C", 0.8333, 0.8333, 0.0681], ["C", 0.6667, 1.0, 0.0681], ["C", 0.8333, 0.3333, 0.0681], ["C", 0.0, 0.6667, 0.0681], ["C", 0.0, 0.1667, 0.0681], ["Si", 0.1667, 0.5, 0.1091], ["Si", 0.3333, 0.8333, 0.1091], ["Si", 0.1667, 1.0, 0.1091], ["Si", 0.3333, 0.3333, 0.1091], ["Si", 0.5, 0.6667, 0.1091], ["Si", 0.5, 0.1667, 0.1091], ["Si", 0.6667, 0.5, 0.1091], ["Si", 0.8333, 0.8333, 0.1091], ["Si", 0.6667, 1.0, 0.1091], ["Si", 0.8333, 0.3333, 0.1091], ["Si", 0.0, 0.6667, 0.1091], ["Si", 0.0, 0.1667, 0.1091], ["C", 0.1667, 0.6667, 0.1227], ["C", 0.3333, 0.0, 0.1227], ["C", 0.1667, 0.1667, 0.1227], ["C", 0.3333, 0.5, 0.1227], ["C", 0.5, 0.8333, 0.1227], ["C", 0.5, 0.3333, 0.1227], ["C", 0.6667, 0.6667, 0.1227], ["C", 0.8333, 0.0, 0.1227], ["C", 0.6667, 0.1667, 0.1227], ["C", 0.8333, 0.5, 0.1227], ["C", 0.0, 0.8333, 0.1227], ["C", 0.0, 0.3333, 0.1227], ["Si", 0.1667, 0.6667, 0.1636], ["Si", 0.3333, 0.0, 0.1636], ["Si", 0.1667, 0.1667, 0.1636], ["Si", 0.3333, 0.5, 0.1636], ["Si", 0.5, 0.8333, 0.1636], ["Si", 0.5, 0.3333, 0.1636], ["Si", 0.6667, 0.6667, 0.1636], ["Si", 0.8333, 0.0, 0.1636], ["Si", 0.6667, 0.1667, 0.1636], ["Si", 0.8333, 0.5, 0.1636], ["Si", 0.0, 0.8333, 0.1636], ["Si", 0.0, 0.3333, 0.1636], ["C", 1.0, 0.5, 0.1771], ["C", 0.1667, 0.8333, 0.1771], ["C", 0.0, 0.0, 0.1771], ["C", 0.1667, 0.3333, 0.1771], ["C", 0.3333, 0.6667, 0.1771], ["C", 0.3333, 0.1667, 0.1771], ["C", 0.5, 0.5, 0.1771], ["C", 0.6667, 0.8333, 0.1771], ["C", 0.5, 1.0, 0.1771], ["C", 0.6667, 0.3333, 0.1771], ["C", 0.8333, 0.6667, 0.1771], ["C", 0.8333, 0.1667, 0.1771], ["Si", 1.0, 0.5, 0.2181], ["Si", 0.1667, 0.8333, 0.2181], ["Si", 0.0, 0.0, 0.2181], ["Si", 0.1667, 0.3333, 0.2181], ["Si", 0.3333, 0.6667, 0.2181], ["Si", 0.3333, 0.1667, 0.2181], ["Si", 0.5, 0.5, 0.2181], ["Si", 0.6667, 0.8333, 0.2181], ["Si", 0.5, 1.0, 0.2181], ["Si", 0.6667, 0.3333, 0.2181], ["Si", 0.8333, 0.6667, 0.2181], ["Si", 0.8333, 0.1667, 0.2181], ["C", 0.1667, 0.6667, 0.2318], ["C", 0.3333, 0.0, 0.2318], ["C", 0.1667, 0.1667, 0.2318], ["C", 0.3333, 0.5, 0.2318], ["C", 0.5, 0.8333, 0.2318], ["C", 0.5, 0.3333, 0.2318], ["C", 0.6667, 0.6667, 0.2318], ["C", 0.8333, 0.0, 0.2318], ["C", 0.6667, 0.1667, 0.2318], ["C", 0.8333, 0.5, 0.2318], ["C", 0.0, 0.8333, 0.2318], ["C", 0.0, 0.3333, 0.2318], ["H", 0.1667, 0.6667, 0.255], ["H", 0.3333, 0.0, 0.255], ["H", 0.1667, 0.1667, 0.255], ["H", 0.3333, 0.5, 0.255], ["H", 0.5, 0.8333, 0.255], ["H", 0.5, 0.3333, 0.255], ["H", 0.6667, 0.6667, 0.255], ["H", 0.8333, 0.0, 0.255], ["H", 0.6667, 0.1667, 0.255], ["H", 0.8333, 0.5, 0.255], ["H", 0.0, 0.8333, 0.255], ["H", 0.0, 0.3333, 0.255], ["Al", 0.3501, 0.7164, 0.8218], ["O", 0.836, 0.6567, 0.63], ["O", 0.8695, 0.582, 0.8952], ["O", 0.1829, 0.8549, 0.6292], ["O", 0.5666, 0.2375, 0.8145], ["Al", 0.0641, 0.9018, 0.7604], ["Al", 0.4833, 0.6617, 0.9507], ["O", 0.1803, 0.8505, 0.9634], ["O", 0.1733, 0.2062, 0.9118], ["O", 0.4396, 0.6242, 0.9134], ["O", 0.0645, 0.4733, 0.8731], ["O", 0.4838, 0.9082, 0.817], ["Pr", 0.1295, 0.4731, 0.9279], ["O", 0.7, 0.6948, 0.8079], ["O", 0.1802, 0.8357, 0.7492], ["Pr", 0.774, 0.9997, 0.9258], ["Pr", 0.9168, 0.0299, 0.6761], ["O", 0.0116, 0.1096, 0.8627], ["O", 0.9881, 0.7731, 0.7887], ["O", 0.89, 0.9846, 0.8074], ["O", 0.5365, 0.9262, 0.9025], ["O", 0.0733, 0.3827, 0.6777], ["Pr", 0.3762, 0.0007, 0.9301], ["Pr", 0.0736, 0.5918, 0.7745], ["O", 0.3699, 0.5541, 0.8278], ["Al", 0.5081, 0.8408, 0.6437], ["O", 0.8413, 0.7834, 0.6897], ["Pr", 0.9883, 0.1645, 0.7568], ["O", 0.9221, 0.7822, 0.8475], ["N", 0.8415, 0.1872, 0.6334], ["O", 0.0182, 0.0101, 0.6315], ["Al", 0.1673, 0.1755, 0.9491], ["Pr", 0.1504, 0.3584, 0.8466], ["Al", 0.007, 0.355, 0.6428], ["O", 0.1663, 0.6676, 0.8207], ["Al", 0.8892, 0.8155, 0.8124], ["O", 0.3266, 0.4907, 0.7171], ["Pr", 0.6634, 0.4744, 0.6654], ["O", 0.5989, 0.4031, 0.8683], ["N", 0.6056, 0.7621, 0.7355], ["Al", 0.8175, 0.3074, 0.9504], ["N", 0.5125, 0.0058, 0.6309], ["Al", 0.3954, 0.7481, 0.8984], ["O", 0.0113, 0.009, 0.9616], ["O", 0.1382, 0.351, 0.7947], ["Al", 0.8601, 0.0531, 0.8403], ["O", 0.6418, 0.814, 0.9639], ["O", 0.5196, 0.2399, 0.7505], ["Al", 0.5774, 0.8866, 0.7121], ["Al", 0.2687, 0.8402, 0.7164], ["Al", 0.4833, 0.2342, 0.8507], ["N", 0.6435, 0.3204, 0.629], ["Al", 0.7393, 0.24, 0.8042], ["O", 0.1969, 0.0844, 0.7662], ["Pr", 0.3278, 0.2705, 0.7273], ["O", 0.2322, 0.7303, 0.9107], ["O", 0.328, 0.6523, 0.9649], ["N", 0.6569, 0.321, 0.9602], ["O", 0.7735, 0.777, 0.9104], ["O", 0.1706, 0.3279, 0.9647], ["Al", 0.3182, 0.4914, 0.7917], ["O", 0.3183, 0.1652, 0.9627], ["Al", 0.4279, 0.6095, 0.7446], ["Pr", 0.9837, 0.7726, 0.9315], ["Pr", 0.0204, 0.7242, 0.6666], ["O", 0.7044, 0.1178, 0.7751], ["Pr", 0.3357, 0.5078, 0.6674], ["O", 0.9769, 0.3817, 0.7375], ["Pr", 0.8015, 0.3531, 0.8725], ["O", 0.1644, 0.6591, 0.7042], ["O", 0.4093, 0.3226, 0.6793], ["O", 0.6948, 0.9267, 0.8554], ["Pr", 0.658, 0.4826, 0.7806], ["O", 0.8377, 0.2742, 0.9132], ["N", 0.9811, 0.4859, 0.9605], ["O", 0.2263, 0.9359, 0.6906], ["O", 0.4935, 0.7953, 0.6798], ["O", 0.4528, 0.934, 0.7284], ["N", 0.8303, 0.154, 0.9633], ["Pr", 0.4071, 0.0367, 0.7772], ["O", 0.4276, 0.4606, 0.7676], ["Pr", 0.7113, 0.2445, 0.7234], ["O", 0.7488, 0.0484, 0.7084], ["Pr", 0.6384, 0.8622, 0.7848], ["O", 0.3531, 0.6836, 0.6286], ["Al", 0.0306, 0.4741, 0.7041], ["O", 0.8392, 0.4212, 0.7931], ["O", 0.1612, 0.348, 0.6281], ["Pr", 0.3581, 0.0985, 0.6553], ["O", 0.0125, 0.5109, 0.6284], ["O", 0.8416, 0.2088, 0.8319], ["O", 0.4938, 0.5121, 0.9646], ["O", 0.1549, 0.9445, 0.8941], ["O", 0.3021, 0.1943, 0.855], ["Al", 0.539, 0.9503, 0.8587], ["Al", 0.1591, 0.1009, 0.8807], ["O", 0.0814, 0.1594, 0.714], ["Pr", 0.6952, 0.673, 0.8673], ["O", 0.6624, 0.8412, 0.6294], ["Al", 0.7697, 0.7467, 0.7259], ["O", 0.804, 0.6467, 0.9645], ["O", 0.4984, 0.5024, 0.6298], ["O", 0.5343, 0.1125, 0.8657], ["O", 0.5007, 0.9868, 0.965], ["N", 0.3512, 0.6651, 0.7762], ["O", 0.732, 0.5709, 0.7363], ["Al", 0.6704, 0.1789, 0.6454], ["O", 0.9068, 0.896, 0.7467], ["Pr", 0.1005, 0.7226, 0.8654], ["Pr", 0.6364, 0.475, 0.9308], ["O", 0.3797, 0.7651, 0.861], ["O", 0.8751, 0.4731, 0.689], ["O", 0.5986, 0.1909, 0.6795]]}, "structure_after_r2scan": {"lattice_angstrom": [[9.228, 5.328, 0.0], [-9.228, 5.328, 0.0], [0.0, 0.0, 46.169]], "sites_fractional": [["Si", 0.0022, 0.5063, 0.5933], ["Si", 0.1682, 0.8367, 0.5948], ["Si", 0.0041, 0.0004, 0.5971], ["Si", 0.1696, 0.34, 0.593], ["Si", 0.3366, 0.6701, 0.5935], ["Si", 0.3372, 0.1729, 0.5844], ["Si", 0.5017, 0.5053, 0.595], ["Si", 0.6712, 0.8362, 0.5946], ["Si", 0.5066, 0.0025, 0.5942], ["Si", 0.6658, 0.3323, 0.5931], ["Si", 0.8339, 0.6655, 0.5956], ["Si", 0.8361, 0.1688, 0.5958], ["C", 0.1702, 0.6718, 0.5804], ["C", 0.337, 0.0036, 0.5805], ["C", 0.1672, 0.1695, 0.5807], ["C", 0.3359, 0.5034, 0.58], ["C", 0.503, 0.8354, 0.5797], ["C", 0.5028, 0.3403, 0.5789], ["C", 0.6695, 0.6689, 0.581], ["C", 0.839, 0.0032, 0.5818], ["C", 0.6703, 0.1674, 0.5797], ["C", 0.8339, 0.5012, 0.5801], ["C", 0.0011, 0.8346, 0.5814], ["C", 0.0013, 0.3363, 0.5802], ["Si", 0.1667, 0.6673, 0.5394], ["Si", 0.3341, 0.9998, 0.5384], ["Si", 0.1654, 0.1668, 0.5385], ["Si", 0.334, 0.5013, 0.5392], ["Si", 0.5011, 0.8338, 0.5393], ["Si", 0.5012, 0.3356, 0.5379], ["Si", 0.6672, 0.6673, 0.5399], ["Si", 0.8342, 0.0001, 0.5402], ["Si", 0.6683, 0.1663, 0.5393], ["Si", 0.8337, 0.5002, 0.5394], ["Si", 0.9989, 0.8327, 0.5401], ["Si", 0.9994, 0.3338, 0.5394], ["C", 0.1667, 0.5, 0.5255], ["C", 0.3333, 0.8333, 0.5255], ["C", 0.1667, 1.0, 0.5255], ["C", 0.3333, 0.3333, 0.5255], ["C", 0.5, 0.6667, 0.5255], ["C", 0.5, 0.1667, 0.5255], ["C", 0.6667, 0.5, 0.5255], ["C", 0.8333, 0.8333, 0.5255], ["C", 0.6667, 1.0, 0.5255], ["C", 0.8333, 0.3333, 0.5255], ["C", 0.0, 0.6667, 0.5255], ["C", 0.0, 0.1667, 0.5255], ["Si", 0.1667, 0.5, 0.4845], ["Si", 0.3333, 0.8333, 0.4845], ["Si", 0.1667, 1.0, 0.4845], ["Si", 0.3333, 0.3333, 0.4845], ["Si", 0.5, 0.6667, 0.4845], ["Si", 0.5, 0.1667, 0.4845], ["Si", 0.6667, 0.5, 0.4845], ["Si", 0.8333, 0.8333, 0.4845], ["Si", 0.6667, 1.0, 0.4845], ["Si", 0.8333, 0.3333, 0.4845], ["Si", 0.0, 0.6667, 0.4845], ["Si", 0.0, 0.1667, 0.4845], ["C", 0.1667, 0.6667, 0.4708], ["C", 0.3333, 0.0, 0.4708], ["C", 0.1667, 0.1667, 0.4708], ["C", 0.3333, 0.5, 0.4708], ["C", 0.5, 0.8333, 0.4708], ["C", 0.5, 0.3333, 0.4708], ["C", 0.6667, 0.6667, 0.4708], ["C", 0.8333, 0.0, 0.4708], ["C", 0.6667, 0.1667, 0.4708], ["C", 0.8333, 0.5, 0.4708], ["C", 0.0, 0.8333, 0.4708], ["C", 0.0, 0.3333, 0.4708], ["Si", 0.1667, 0.6667, 0.4299], ["Si", 0.3333, 0.0, 0.4299], ["Si", 0.1667, 0.1667, 0.4299], ["Si", 0.3333, 0.5, 0.4299], ["Si", 0.5, 0.8333, 0.4299], ["Si", 0.5, 0.3333, 0.4299], ["Si", 0.6667, 0.6667, 0.4299], ["Si", 0.8333, 0.0, 0.4299], ["Si", 0.6667, 0.1667, 0.4299], ["Si", 0.8333, 0.5, 0.4299], ["Si", 0.0, 0.8333, 0.4299], ["Si", 0.0, 0.3333, 0.4299], ["C", 1.0, 0.5, 0.4164], ["C", 0.1667, 0.8333, 0.4164], ["C", 0.0, 0.0, 0.4164], ["C", 0.1667, 0.3333, 0.4164], ["C", 0.3333, 0.6667, 0.4164], ["C", 0.3333, 0.1667, 0.4164], ["C", 0.5, 0.5, 0.4164], ["C", 0.6667, 0.8333, 0.4164], ["C", 0.5, 1.0, 0.4164], ["C", 0.6667, 0.3333, 0.4164], ["C", 0.8333, 0.6667, 0.4164], ["C", 0.8333, 0.1667, 0.4164], ["Si", 1.0, 0.5, 0.3754], ["Si", 0.1667, 0.8333, 0.3754], ["Si", 0.0, 0.0, 0.3754], ["Si", 0.1667, 0.3333, 0.3754], ["Si", 0.3333, 0.6667, 0.3754], ["Si", 0.3333, 0.1667, 0.3754], ["Si", 0.5, 0.5, 0.3754], ["Si", 0.6667, 0.8333, 0.3754], ["Si", 0.5, 1.0, 0.3754], ["Si", 0.6667, 0.3333, 0.3754], ["Si", 0.8333, 0.6667, 0.3754], ["Si", 0.8333, 0.1667, 0.3754], ["C", 0.1667, 0.6667, 0.3618], ["C", 0.3333, 0.0, 0.3618], ["C", 0.1667, 0.1667, 0.3618], ["C", 0.3333, 0.5, 0.3618], ["C", 0.5, 0.8333, 0.3618], ["C", 0.5, 0.3333, 0.3618], ["C", 0.6667, 0.6667, 0.3618], ["C", 0.8333, 0.0, 0.3618], ["C", 0.6667, 0.1667, 0.3618], ["C", 0.8333, 0.5, 0.3618], ["C", 0.0, 0.8333, 0.3618], ["C", 0.0, 0.3333, 0.3618], ["H", 0.1667, 0.6667, 0.3386], ["H", 0.3333, 0.0, 0.3386], ["H", 0.1667, 0.1667, 0.3386], ["H", 0.3333, 0.5, 0.3386], ["H", 0.5, 0.8333, 0.3386], ["H", 0.5, 0.3333, 0.3386], ["H", 0.6667, 0.6667, 0.3386], ["H", 0.8333, 0.0, 0.3386], ["H", 0.6667, 0.1667, 0.3386], ["H", 0.8333, 0.5, 0.3386], ["H", 0.0, 0.8333, 0.3386], ["H", 0.0, 0.3333, 0.3386], ["Si", 0.9938, 0.4954, 0.9979], ["Si", 0.1667, 0.8332, 0.9985], ["Si", 0.9971, 0.9968, 0.999], ["Si", 0.1633, 0.3318, 0.0009], ["Si", 0.3274, 0.6629, 0.001], ["Si", 0.3304, 0.1633, 0.9993], ["Si", 0.4961, 0.4973, 0.0011], ["Si", 0.6611, 0.8285, 0.0005], ["Si", 0.5018, 0.997, 0.9997], ["Si", 0.6614, 0.3265, 0.9992], ["Si", 0.8262, 0.6587, 0.0], ["Si", 0.8329, 0.1611, 0.9999], ["C", 0.1619, 0.6645, 0.0124], ["C", 0.3332, 0.9989, 0.0127], ["C", 0.1637, 0.1632, 0.0131], ["C", 0.3303, 0.4974, 0.0141], ["C", 0.4961, 0.829, 0.014], ["C", 0.4957, 0.3301, 0.0128], ["C", 0.663, 0.6634, 0.0139], ["C", 0.8305, 0.993, 0.0131], ["C", 0.6654, 0.1631, 0.0139], ["C", 0.8286, 0.4953, 0.0134], ["C", 0.9968, 0.8296, 0.0119], ["C", 0.9987, 0.332, 0.0138], ["Si", 0.1653, 0.6661, 0.0539], ["Si", 0.3335, 1.0, 0.054], ["Si", 0.1658, 0.1657, 0.0543], ["Si", 0.3327, 0.4995, 0.0548], ["Si", 0.4994, 0.8328, 0.0546], ["Si", 0.4993, 0.3325, 0.0542], ["Si", 0.6661, 0.6662, 0.0547], ["Si", 0.8329, 0.9985, 0.0543], ["Si", 0.6666, 0.1664, 0.0543], ["Si", 0.8327, 0.4987, 0.0541], ["Si", 0.9994, 0.8326, 0.0538], ["Si", 0.9996, 0.3335, 0.0543], ["C", 0.1667, 0.5, 0.0681], ["C", 0.3333, 0.8333, 0.0681], ["C", 0.1667, 1.0, 0.0681], ["C", 0.3333, 0.3333, 0.0681], ["C", 0.5, 0.6667, 0.0681], ["C", 0.5, 0.1667, 0.0681], ["C", 0.6667, 0.5, 0.0681], ["C", 0.8333, 0.8333, 0.0681], ["C", 0.6667, 1.0, 0.0681], ["C", 0.8333, 0.3333, 0.0681], ["C", 0.0, 0.6667, 0.0681], ["C", 0.0, 0.1667, 0.0681], ["Si", 0.1667, 0.5, 0.1091], ["Si", 0.3333, 0.8333, 0.1091], ["Si", 0.1667, 1.0, 0.1091], ["Si", 0.3333, 0.3333, 0.1091], ["Si", 0.5, 0.6667, 0.1091], ["Si", 0.5, 0.1667, 0.1091], ["Si", 0.6667, 0.5, 0.1091], ["Si", 0.8333, 0.8333, 0.1091], ["Si", 0.6667, 1.0, 0.1091], ["Si", 0.8333, 0.3333, 0.1091], ["Si", 0.0, 0.6667, 0.1091], ["Si", 0.0, 0.1667, 0.1091], ["C", 0.1667, 0.6667, 0.1227], ["C", 0.3333, 0.0, 0.1227], ["C", 0.1667, 0.1667, 0.1227], ["C", 0.3333, 0.5, 0.1227], ["C", 0.5, 0.8333, 0.1227], ["C", 0.5, 0.3333, 0.1227], ["C", 0.6667, 0.6667, 0.1227], ["C", 0.8333, 0.0, 0.1227], ["C", 0.6667, 0.1667, 0.1227], ["C", 0.8333, 0.5, 0.1227], ["C", 0.0, 0.8333, 0.1227], ["C", 0.0, 0.3333, 0.1227], ["Si", 0.1667, 0.6667, 0.1636], ["Si", 0.3333, 0.0, 0.1636], ["Si", 0.1667, 0.1667, 0.1636], ["Si", 0.3333, 0.5, 0.1636], ["Si", 0.5, 0.8333, 0.1636], ["Si", 0.5, 0.3333, 0.1636], ["Si", 0.6667, 0.6667, 0.1636], ["Si", 0.8333, 0.0, 0.1636], ["Si", 0.6667, 0.1667, 0.1636], ["Si", 0.8333, 0.5, 0.1636], ["Si", 0.0, 0.8333, 0.1636], ["Si", 0.0, 0.3333, 0.1636], ["C", 1.0, 0.5, 0.1771], ["C", 0.1667, 0.8333, 0.1771], ["C", 0.0, 0.0, 0.1771], ["C", 0.1667, 0.3333, 0.1771], ["C", 0.3333, 0.6667, 0.1771], ["C", 0.3333, 0.1667, 0.1771], ["C", 0.5, 0.5, 0.1771], ["C", 0.6667, 0.8333, 0.1771], ["C", 0.5, 1.0, 0.1771], ["C", 0.6667, 0.3333, 0.1771], ["C", 0.8333, 0.6667, 0.1771], ["C", 0.8333, 0.1667, 0.1771], ["Si", 1.0, 0.5, 0.2181], ["Si", 0.1667, 0.8333, 0.2181], ["Si", 0.0, 0.0, 0.2181], ["Si", 0.1667, 0.3333, 0.2181], ["Si", 0.3333, 0.6667, 0.2181], ["Si", 0.3333, 0.1667, 0.2181], ["Si", 0.5, 0.5, 0.2181], ["Si", 0.6667, 0.8333, 0.2181], ["Si", 0.5, 1.0, 0.2181], ["Si", 0.6667, 0.3333, 0.2181], ["Si", 0.8333, 0.6667, 0.2181], ["Si", 0.8333, 0.1667, 0.2181], ["C", 0.1667, 0.6667, 0.2318], ["C", 0.3333, 0.0, 0.2318], ["C", 0.1667, 0.1667, 0.2318], ["C", 0.3333, 0.5, 0.2318], ["C", 0.5, 0.8333, 0.2318], ["C", 0.5, 0.3333, 0.2318], ["C", 0.6667, 0.6667, 0.2318], ["C", 0.8333, 0.0, 0.2318], ["C", 0.6667, 0.1667, 0.2318], ["C", 0.8333, 0.5, 0.2318], ["C", 0.0, 0.8333, 0.2318], ["C", 0.0, 0.3333, 0.2318], ["H", 0.1667, 0.6667, 0.255], ["H", 0.3333, 0.0, 0.255], ["H", 0.1667, 0.1667, 0.255], ["H", 0.3333, 0.5, 0.255], ["H", 0.5, 0.8333, 0.255], ["H", 0.5, 0.3333, 0.255], ["H", 0.6667, 0.6667, 0.255], ["H", 0.8333, 0.0, 0.255], ["H", 0.6667, 0.1667, 0.255], ["H", 0.8333, 0.5, 0.255], ["H", 0.0, 0.8333, 0.255], ["H", 0.0, 0.3333, 0.255], ["Al", 0.3475, 0.708, 0.82], ["O", 0.8332, 0.6532, 0.6308], ["O", 0.8623, 0.5889, 0.8959], ["O", 0.1827, 0.8544, 0.6298], ["O", 0.5702, 0.2344, 0.8118], ["Al", 0.0776, 0.9065, 0.7613], ["Al", 0.4841, 0.6589, 0.9503], ["O", 0.1729, 0.8467, 0.963], ["O", 0.1777, 0.2047, 0.9119], ["O", 0.4382, 0.6275, 0.9133], ["O", 0.0563, 0.4733, 0.8768], ["O", 0.4799, 0.9037, 0.8154], ["Pr", 0.137, 0.4821, 0.9291], ["O", 0.7099, 0.6941, 0.8079], ["O", 0.1835, 0.83, 0.7487], ["Pr", 0.7482, 0.9977, 0.9267], ["Pr", 0.9267, 0.0398, 0.6767], ["O", 0.0202, 0.1234, 0.8619], ["O", 0.0143, 0.7874, 0.7912], ["O", 0.8933, 0.9863, 0.8078], ["O", 0.527, 0.9289, 0.9015], ["O", 0.0715, 0.3789, 0.6779], ["Pr", 0.3644, 0.9907, 0.9305], ["Pr", 0.0742, 0.5916, 0.7744], ["O", 0.3657, 0.5441, 0.8278], ["Al", 0.5078, 0.8351, 0.6442], ["O", 0.8596, 0.7987, 0.6918], ["Pr", 0.9825, 0.1649, 0.7576], ["O", 0.93, 0.7866, 0.848], ["N", 0.8409, 0.185, 0.6339], ["O", 0.0259, 0.0125, 0.6321], ["Al", 0.1673, 0.1762, 0.9489], ["Pr", 0.1324, 0.3683, 0.844], ["Al", 0.0062, 0.3539, 0.6427], ["O", 0.1569, 0.6355, 0.8222], ["Al", 0.899, 0.8191, 0.8125], ["O", 0.3374, 0.4944, 0.717], ["Pr", 0.6565, 0.463, 0.6638], ["O", 0.6061, 0.4071, 0.8646], ["N", 0.6154, 0.7632, 0.7367], ["Al", 0.8155, 0.3047, 0.9507], ["N", 0.511, 0.0004, 0.6316], ["Al", 0.3935, 0.7485, 0.8971], ["O", 0.0126, 0.0099, 0.9621], ["O", 0.1358, 0.3496, 0.7917], ["Al", 0.8636, 0.0559, 0.8405], ["O", 0.6404, 0.8116, 0.9642], ["O", 0.5333, 0.2481, 0.7484], ["Al", 0.5825, 0.8826, 0.7122], ["Al", 0.2718, 0.8367, 0.7158], ["Al", 0.488, 0.2346, 0.8481], ["N", 0.635, 0.3094, 0.6287], ["Al", 0.7461, 0.2417, 0.8032], ["O", 0.2189, 0.0857, 0.7661], ["Pr", 0.3312, 0.2711, 0.727], ["O", 0.2326, 0.7323, 0.9107], ["O", 0.3294, 0.6508, 0.9651], ["N", 0.6566, 0.3186, 0.9619], ["O", 0.779, 0.801, 0.9098], ["O", 0.173, 0.3289, 0.9648], ["Al", 0.3199, 0.4843, 0.7913], ["O", 0.3168, 0.1617, 0.9627], ["Al", 0.4351, 0.61, 0.7449], ["Pr", 0.9763, 0.7928, 0.9303], ["Pr", 0.0185, 0.7273, 0.6671], ["O", 0.7219, 0.1191, 0.7746], ["Pr", 0.3322, 0.5018, 0.667], ["O", 0.976, 0.3851, 0.737], ["Pr", 0.7967, 0.352, 0.8724], ["O", 0.1637, 0.6586, 0.7024], ["O", 0.4038, 0.3157, 0.6783], ["O", 0.6944, 0.929, 0.8543], ["Pr", 0.6604, 0.4795, 0.7808], ["O", 0.8004, 0.2571, 0.9136], ["N", 0.9795, 0.4808, 0.9609], ["O", 0.2327, 0.9375, 0.6909], ["O", 0.4949, 0.7874, 0.6803], ["O", 0.4556, 0.928, 0.7285], ["N", 0.8367, 0.1576, 0.9639], ["Pr", 0.4154, 0.0376, 0.7747], ["O", 0.4316, 0.457, 0.7673], ["Pr", 0.7177, 0.2454, 0.7223], ["O", 0.7515, 0.0467, 0.7082], ["Pr", 0.6441, 0.8601, 0.7858], ["O", 0.3526, 0.679, 0.6292], ["Al", 0.029, 0.4748, 0.7032], ["O", 0.8443, 0.4237, 0.7933], ["O", 0.1603, 0.3462, 0.6284], ["Pr", 0.357, 0.09, 0.6548], ["O", 0.0112, 0.5097, 0.6289], ["O", 0.8489, 0.2164, 0.8321], ["O", 0.4961, 0.5107, 0.9645], ["O", 0.1566, 0.9462, 0.8939], ["O", 0.3083, 0.1887, 0.8543], ["Al", 0.5374, 0.9506, 0.8568], ["Al", 0.1646, 0.1063, 0.8796], ["O", 0.0859, 0.159, 0.7149], ["Pr", 0.705, 0.6735, 0.8676], ["O", 0.6627, 0.8396, 0.6297], ["Al", 0.7865, 0.7562, 0.7279], ["O", 0.8086, 0.6489, 0.9645], ["O", 0.4971, 0.499, 0.63], ["O", 0.5464, 0.119, 0.8632], ["O", 0.5054, 0.9872, 0.9646], ["N", 0.3564, 0.6625, 0.777], ["O", 0.7653, 0.5895, 0.7397], ["Al", 0.6684, 0.1733, 0.6453], ["O", 0.9171, 0.9031, 0.7501], ["Pr", 0.1007, 0.719, 0.8659], ["Pr", 0.6455, 0.4723, 0.9323], ["O", 0.3763, 0.7658, 0.8597], ["O", 0.8718, 0.4721, 0.6886], ["O", 0.5965, 0.1886, 0.6792]]}, "definitions": "The barrier for holes is the channel's valence edge less the insulator's, and that for electrons is the insulator's conduction edge less the channel's. By our own rule, the glass's valence edge passes over one filled level for every 20 anions, which in oxides usually puts it 0.2 to 0.7 eV under the highest, and with nitrogen can put it further. Its conduction edge passes over up to as many empty levels that are spread over fewer than ten atoms.", "run_times": ["r²SCAN and HSE06 on the channel's crystal in our DFT code (8 atoms): 8 s on 16 vCPUs (Intel Xeon).", "melt, quench and vibrations of the glass with PET-MAD, 6 runs (107 atoms): 2,392 to 2,461 s each on 4 vCPUs (AMD EPYC).", "r²SCAN relaxation of the glass in our DFT code, 6 runs (107 atoms): 194 to 484 s each on 16 vCPUs (AMD EPYC, Intel Xeon).", "levels of the glass in our DFT code, once with HSE06 and twice with dielectric-dependent PBE0, 6 runs (107 atoms): 194 to 352 s each on 16 vCPUs (AMD EPYC).", "melt and quench of the insulator on the channel with PET-MAD, 10 runs (281 atoms): 1,288 to 14,490 s each on 16 vCPUs (AMD EPYC).", "r²SCAN relaxation of the stack in our DFT code, 10 runs (377 atoms): 204 to 873 s each on 16 vCPUs (AMD EPYC, Intel Xeon)."]}